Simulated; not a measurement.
{"formula": "NiV5(PO4)6", "space_group": "P1", "property": "Bader charges", "method": {"name": "r²SCAN+U (U = 2.4 eV on Ni and 1 eV on V), with Bader's analysis of the density", "program": "our DFT code", "known_error": "In our tests on over 100 crystals, our DFT code's and VASP's mean charges of an element differed by 0.01 e in the median, and by about 0.3 e at most, in perchlorates, where our DFT code's match a calculation with all the electrons."}, "notes": ["Sites are numbered by element in the order of the structure's list, and are given only where an element's atoms differ by 0.05 e or more.", "A Bader charge is not an oxidation state: in a salt it's usually smaller, and in an alloy it also counts how the atoms share the space.", "Our own script averages the atoms' charges, and gives any maximum of the density on a bond between two like atoms of a non-metal or metalloid to those atoms.", "The remaining notes are on the crystal's structure and ground state.", "In our tests on oxides, the gap in r²SCAN with a U missed measured ones by 0.5 eV on average, and was about as often too wide as too narrow.", "r²SCAN+U can choose the wrong magnetic order, or give one to a crystal that really has none.", "With a U, an order of the d orbitals can distort a crystal far more than it really does."], "caution": "The crystal's structure or ground state is in some doubt; see the notes after the results.", "structure": {"cell": {"a": 8.322, "b": 8.341, "c": 8.409, "alpha": 61.24, "beta": 61.39, "gamma": 61.6}, "sites": [["Ni", "1a", 0, 0, 0], ["V", "1a", 0.1412, 0.1411, 0.1425], ["V", "1a", 0.2851, 0.2812, 0.2845], ["V", "1a", 0.4967, 0.4975, 0.4997], ["V", "1a", 0.6409, 0.6386, 0.6423], ["V", "1a", 0.7863, 0.7848, 0.7869], ["P", "1a", 0.0961, 0.3922, 0.6886], ["P", "1a", 0.1871, 0.8924, 0.601], ["P", "1a", 0.3926, 0.6872, 0.1004], ["P", "1a", 0.5974, 0.184, 0.8934], ["P", "1a", 0.6877, 0.0977, 0.3948], ["P", "1a", 0.8924, 0.5975, 0.187], ["O", "1a", 0.0274, 0.8204, 0.6443], ["O", "1a", 0.0495, 0.3933, 0.1975], ["O", "1a", 0.092, 0.2392, 0.8872], ["O", "1a", 0.1338, 0.3267, 0.533], ["O", "1a", 0.1607, 0.9547, 0.7523], ["O", "1a", 0.1956, 0.0508, 0.3992], ["O", "1a", 0.2395, 0.888, 0.0942], ["O", "1a", 0.2547, 0.4731, 0.635], ["O", "1a", 0.3232, 0.5311, 0.1375], ["O", "1a", 0.3891, 0.7324, 0.5713], ["O", "1a", 0.3931, 0.1919, 0.05], ["O", "1a", 0.471, 0.6335, 0.2577], ["O", "1a", 0.5335, 0.1357, 0.3236], ["O", "1a", 0.5518, 0.7052, 0.9004], ["O", "1a", 0.5692, 0.3864, 0.7339], ["O", "1a", 0.6329, 0.255, 0.4739], ["O", "1a", 0.6427, 0.0252, 0.8219], ["O", "1a", 0.7068, 0.8959, 0.5524], ["O", "1a", 0.7322, 0.5682, 0.3886], ["O", "1a", 0.748, 0.1572, 0.9588], ["O", "1a", 0.8224, 0.6413, 0.0281], ["O", "1a", 0.888, 0.0955, 0.2404], ["O", "1a", 0.8941, 0.5526, 0.7078], ["O", "1a", 0.9574, 0.7489, 0.1606]], "relaxed_in": "r²SCAN+U (U = 2.4 eV on Ni and 1 eV on V)", "starting_structure": "a calculated one from the Materials Project"}, "values": {"mean_charges_e": {"Ni": 1.47, "V": 2.09, "P": 3.9, "O": -1.47}, "charges_of_unlike_sites_e": {"V1": 2.07, "V2": 2.07, "V3": 2.31, "V4": 1.78, "V5": 2.24, "O1": -1.44, "O2": -1.48, "O3": -1.49, "O4": -1.51, "O5": -1.52, "O6": -1.48, "O7": -1.48, "O8": -1.4, "O9": -1.49, "O10": -1.47, "O11": -1.48, "O12": -1.42, "O13": -1.49, "O14": -1.48, "O15": -1.47, "O16": -1.42, "O17": -1.44, "O18": -1.48, "O19": -1.46, "O20": -1.52, "O21": -1.45, "O22": -1.48, "O23": -1.46, "O24": -1.52}, "mean_basin_volumes_Å3": {"Ni": 8.7, "V": 8.3, "P": 2.8, "O": 14.8}}, "ground_state": {"method": "r²SCAN+U", "program": "our DFT code", "energy_above_hull_meV_per_atom": 62, "magnetic_order": "ferrimagnetic", "kind_of_order_is_decided_in_this_method": false}, "notes_on_the_results": {"notes": ["The remaining notes are on the crystal's structure and ground state.", "The crystal's structure is within 0.1 Å of space group R3.", "The crystal's relaxation began in space group R3 with 36 atoms in the primitive cell, and didn't keep that symmetry.", "The magnetic order is undecided, since the lowest states are too close to rank with confidence."]}, "run_times": {"this_property": ["Our DFT code, r²SCAN+U single point with Bader charges (36 atoms, 192 k-points, spin-polarised): 7.3 min on 16 vCPUs (AMD EPYC)."]}}